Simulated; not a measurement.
{"formula": "RbPuSnI6", "space_group": "P312", "property": "magnetic ground state among collinear orders", "method": {"name": "r²SCAN+rVV10", "program": "dft", "known_error": "On compounds of Ce, Yb and the actinides in our tests, it told rightly whether a magnet has a net moment or is an antiferromagnet in 29 of 41, and gave moments to 30 of 43 that have no magnetic order."}, "notes": ["The moments are spins alone, and a site's is that within a sphere whose radius is about 0.4 of its atom's shortest bond.", "The values with spin–orbit coupling rest on a further run, with no atom moved and the spins started along c. All the others leave it out. A small change in an actinide's spin doesn't show that the coupling matters little.", "A partly filled 5f shell has several states in r²SCAN, and a calculation can end in one that is up to 0.1 eV per atom above the lowest, with another gap and another ranking of the magnetic orders.", "The moments on plutonium are the spins alone, without the orbital moment, which opposes the spin and is usually as large or larger. The real moments on plutonium, and their order, may be quite different, or they may vanish. With five 5f electrons plutonium's real moment is about 1 μB at most, and with six it is zero, so a larger spin here doesn't mean a larger real moment.", "r²SCAN puts the filled 5f levels of plutonium too high and the empty ones too low, so the real gap may be much wider than r²SCAN's, as it was by 1.5 to 2 eV in our tests of three dioxides.", "With spin–orbit coupling a gap in r²SCAN+rVV10 is usually too narrow, so it needn't be nearer the real one than the gap without."], "caution": "Some of these results are doubtful; see the notes after them.", "structure": {"cell": {"a": 8.08, "c": 7.541}, "sites": [["Rb", "1a", 0, 0, 0], ["Pu", "1d", "1/3", "2/3", 0.5], ["Sn", "1f", "2/3", "1/3", 0.5], ["I", "6l", 0.0058, 0.3753, 0.259]], "relaxed_in": "r²SCAN+rVV10", "starting_structure": "a calculated one from the Alexandria database"}, "values": {"magnetic_order": "ferromagnetic", "kind_of_order_is_decided_in_this_method": false, "net_moment_μB_per_formula_unit": 5.0, "magnetisation_T": 0.14, "site_moments_μB": {"Pu": 4.93}, "with_spin_orbit": {"sizes_of_spin_moments_μB": {"Pu": 4.76}, "net_spin_moment_μB_per_formula_unit": 4.87}, "without_it_on_the_same_k_points": {"sizes_of_spin_moments_μB": {"Pu": 4.93}, "net_spin_moment_μB_per_formula_unit": 5.0}, "list_of_orders_from_another_structure_or_filling": [{"order": "spins opposed in none of the Pu–Pu pairs at 7.63 Å and 2/3 at 8.03 Å", "energy_meV_per_magnetic_atom": -26}, {"order": "spins opposed in all of the Pu–Pu pairs at 7.63 Å and 2/3 at 8.03 Å", "energy_meV_per_magnetic_atom": -0.2}, {"order": "parallel spins", "energy_meV_per_magnetic_atom": 0}, {"order": "spins opposed in all of the Pu–Pu pairs at 7.63 Å and none at 8.03 Å", "energy_meV_per_magnetic_atom": 0.0}]}, "ground_state": {"method": "r²SCAN+rVV10", "program": "dft", "energy_above_hull_meV_per_atom": 36}, "notes_on_the_results": {"notes": ["By their coarse meshes of k-points, the list's energies can be several meV off.", "The magnetic order is undecided, since the lowest states are too close to rank with confidence. One of them has opposed spins and no net moment, and the values are for another.", "This is the lowest state found from four collinear starts. The list's distances and energies, per Pu, are from rougher runs with fewer k-points, on the structure to which parallel spins first relaxed. With the two compared states relaxed and with the full k-points, the best other state lies within 0.1 meV per Pu of it.", "Parallel spins gain 33 meV per Pu by a distortion that changes the crystal's symmetry, to which an opposed order led, and the comparison allows for that. Much of that gain may come from another filling of the f orbitals, and not from the atoms' moves.", "A distortion to a lower symmetry strains the crystal by up to 0.5% and shifts atoms by up to 0.03 Å, which is averaged out in the structure that is given.", "The list is from before parallel spins gained 33 meV per Pu, so its differences hold much of that gain, and aren't couplings of the spins."]}}